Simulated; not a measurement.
{"formula": "Zn3In3Ga8", "space_group": "Immm", "property": "optical response and colour of a metal", "method": {"name": "r²SCAN", "program": "dft", "known_error": "In our tests on 21 metals, its reflectance near 633 nm missed the measured one by 4 percentage points in the median, but by 19 to 28 in copper, TiN and AuAl₂, and in an earlier test by 38 in VN."}, "notes": ["The spectrum is that of independent particles, without local fields or spin–orbit coupling. The free electrons' damping isn't calculated, but taken as 0.1 eV. The transitions between bands are smeared by 0.1 eV, and their lifetimes, which would smooth peaks and dips, are left out.", "A reflectance is a flat surface's at normal incidence, and the colour is that of its mirror reflection in daylight. They and ε are means over polarisations. The film is free-standing and has that mean ε, and the sunlight is AM1.5G. The sphere is far smaller than the wavelength, and a value for a range is a mean over photon energy.", "The lowest plasmon is taken as the first energy at which ε₁ rises through zero with an ε₂ under 2, or under 5 if that zero is sharp. The strongest peak of energy loss can lie far higher. Over 8 eV ε₁ often grazes zero, so the plasmon can be many eV wide, and another zero could have counted. Its energy hasn't been tested against measurement."], "values": {"unscreened_plasma_energy_of_free_electrons_eV": 6.95, "least_unscreened_plasma_energy_over_polarisations_eV": 6.31, "polarisation_of_plasmon_and_onset": "along a", "lowest_plasmon_eV": 12.83, "interband_onset_eV": null, "reflectance_percent": {"450 nm": 87, "550 nm": 87, "633 nm": 86, "650 nm": 86}, "permittivity_at_633_nm": {"ε1": -47, "ε2": 31}, "interband_ε2": {"0.5 eV": 208, "0.75 eV": 132, "1 eV": 105, "1.25 eV": 86, "1.5 eV": 59, "2 eV": 28, "3 eV": 8.6, "5 eV": 1.7}, "plasmonic_quality_−ε1/ε2_at_633_nm": 1.5, "colour_CIELAB": {"L*": 95, "a*": 0, "b*": 0, "C*": 0}, "sunlight_absorbed_by_an_opaque_piece_percent": 14, "daylight_through_a_10_nm_film_percent": 9, "width_of_hyperbolic_range_eV": 0.0, "absorption_of_a_small_sphere_in_water_um2_per_um3": {"400 to 700 nm": 3.9, "700 to 1350 nm": 1.2}, "mean_interband_ε2_from_800_to_2500_nm": 110}, "structure": {"cell": {"a": 4.206, "b": 10.352, "c": 12.291}, "sites": [["Zn", "2a", 0, 0, 0], ["Zn", "4h", 0, 0.3052, 0.5], ["In", "2d", 0.5, 0, 0.5], ["In", "4j", 0.5, 0, 0.1835], ["Ga", "8l", 0, 0.1257, 0.3411], ["Ga", "8l", 0, 0.2112, 0.138]], "relaxed_in": "r²SCAN", "starting_structure": "a calculated one from the Alexandria database"}, "ground_state": {"method": "r²SCAN", "program": "dft", "energy_above_hull_meV_per_atom": 71, "magnetic_order": "none"}, "notes_on_the_results": {"notes": ["The free electrons' plasma energy is 6.95 eV (8.0 along a, 6.3 along b and 6.4 along c). The plasmon is given for light polarised along a, where the crystal conducts best. With the transitions between bands, the lowest plasmon lies at 12.83 eV, where that polarisation's ε₁ rises through zero and ε₂, with the free electrons' part, is 0.22.", "For light polarised along a, the ε₂ of the transitions between bands is already over 1 at 0.3 eV, the lowest energy that is looked at, so no onset is given. A clear window, in which it stays under 1 just above the plasmon, is looked for only where the plasmon lies under 5 eV.", "At 633 nm, depending on the polarisation, it reflects 87% along a, 87% along b and 85% along c, a contrast of 2 points.", "The absorption of a small sphere of it in water has no strong, clear peak between 0.5 and 5 eV, but rises to 45 μm² per μm³ by 5 eV. The sphere's plasmon needs ε₁ near −3.5 and a small ε₂."]}, "run_times": {"this_property": ["r²SCAN single point with independent-particle optics (14 atoms, 288 k-points, 144-point k-mesh for the optics, 170 bands, k·p interpolation between the k-points): 55 s on 16 vCPUs (Intel Xeon)."]}}